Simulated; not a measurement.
{"formula": "Ge3SiO8", "space_group": "P3_221", "property": "point defect", "of": {"defect": "interstitial H"}, "method": {"name": "r²SCAN supercell at one k-point, searched from several starting structures in PBEsol, corrected for its size, and set against HSE06's band edges, with the energies of the states that are stable or nearly so from a larger supercell of 144 atoms", "program": "VASP 6.6.1, with our DFT code for the band edges and the permittivity, and pydefect 0.10.1 for the correction", "known_error": "This sort of defect wasn't checked systematically, but donors' levels deeper than 0.1 eV were 0.4 eV from measured ones on average, and anion vacancies' 0.6 eV; formation energies were 0.5 eV off for Schottky and Frenkel pairs, nearly all in halides, and a like calculation of neutral oxygen vacancies was 0.8 eV off; those tests had no larger supercell."}, "notes": ["Charges from +1 to −1 were calculated, in a supercell of 72 atoms whose images lie 9.9 Å apart. There, at one mean-value k-point, away from Γ, VASP relaxed 32 defect structures with PBEsol, and then, with r²SCAN, the best at each charge that the defect held. A relaxation stops, often at its first step in the second functional, once it is predicted to gain under 4 meV more in the first or 8 meV in the second, and that gain is counted. One that runs out of steps may have up to 50 meV left. The size correction (after Kumagai and Oba) uses a static permittivity of 5.5 to 5.7 by axis.", "Only its likeliest places were calculated, so a lower one may have been missed. Only the nearest neighbours are listed, so longer bonds may be left out. HSE06 often makes so wide a gap too narrow, by a few tenths of an eV or, in the widest, by over 2 eV, so levels may lie further from one edge or both than is given, and one just inside the true gap may be missed. The edges' error also passes into the formation energies of charged states, and of those with a shallow or localised carrier.", "The remaining notes are on the crystal's structure and ground state.", "The gap in r²SCAN is typically 20 to 30% too narrow, by our tests."], "caution": "Some of these results are doubtful; see the notes after them.", "values": {"host_band_gap_eV": 5.85, "stable_charges": null, "transition_levels": [{"charges": "+1/0", "above_valence_band_eV": null, "below_conduction_band_eV": null}, {"charges": "0/-1", "above_valence_band_eV": null, "below_conduction_band_eV": null}], "formation_energy_with_fermi_level_at_valence_band_top_eV": {"+1": -2.47, "0": null, "-1": 7.02}, "formation_energy_with_fermi_level_in_mid_gap_eV": 0.46, "growth_for_these_energies": {"favours_the_defect": "most", "chemical_potentials_from_elements_at_0_K_eV": {"H": -0.71}, "in_equilibrium_with": ["H₂ gas at 1000 K and 1 bar"]}, "unpaired_electrons": {"+1": 0, "0": 1, "-1": 0}}, "structure": {"cell": {"a": 9.944, "c": 5.6}, "sites": [["Ge", "3a", 0.2703, 0, "2/3"], ["Ge", "6c", 0.2274, 0.73, 0.0142], ["Si", "3a", 0.7774, 0, "2/3"], ["O", "6c", 0.0523, 0.7101, 0.109], ["O", "6c", 0.0579, 0.1987, 0.0944], ["O", "6c", 0.1476, 0.4494, 0.4339], ["O", "6c", 0.1943, 0.5485, 0.9233]], "relaxed_in": "r²SCAN", "starting_structure": "an ordered model of a disordered alloy, made by putting other elements into a structure from the Materials Project or the Crystallography Open Database and relaxing it with the learned potential PET-OMat"}, "ground_state": {"method": "r²SCAN", "program": "our DFT code", "energy_above_hull_meV_per_atom": 51, "magnetic_order": "none"}, "notes_on_the_results": {"notes": ["Aligned by the mean electrostatic potential, HSE06's valence-band top lies 0.86 eV below r²SCAN's, and its conduction-band bottom 0.37 eV above r²SCAN's, whose gap is 4.63 eV with the supercell's settings. Unless it is said below, a deep level stays put while those edges move, so its depth changes by that edge's shift.", "With r²SCAN, VASP also relaxed the states that are stable or nearly so in a larger supercell, of 144 atoms whose images lie 11.4 Å apart, and corrected them likewise. That changed their energies by 0.00 eV at +1, +0.03 eV at 0 with the electron trapped and +0.02 eV at −1. The results include those changes, while the structures, the relaxation that follows a capture and any other state's energy are the first cell's. Counting from the valence-band top, the first cell alone gave (+1/0) at 4.46 eV; (0/−1) unsettled at 5.01 eV. Not all of that is settled.", "The charges' crossing (+1/−1) lies 4.74 eV above the valence-band top.", "At a charge of +1, it has 1 O at 1.03 Å. At a charge of −1, it has 1 Ge at 1.54 Å, and 2 O atoms have moved 0.6 to 0.7 Å away from it. At a charge of 0 the defect has the localised electron. 40% of its orbital is on one Ge, with 48% in all on four O nearby. The Ge's 4 bonds to O, of 1.73 to 1.88 Å, lengthen by between 0.08 and 0.40 Å.", "The following capture's numbers are only for information, and aren't settled, since the energy of one of its two charges isn't. At a charge of 0 the defect can capture a hole from the valence-band top, which frees 4.49 eV. The atoms then move, by 4.4 amu^½ Å in mass-weighted distance, and give 1.91 eV to phonons, so the emission peaks at 2.58 eV. Of that relaxation, 0.30 eV is the correction for the cell's size, mostly for the ions' polarisation beyond it. The motion and its forces are only those within the cell. By the forces that set off that motion, the phonons' mean energy is 71 meV, and so the Huang–Rhys factor is 27. That makes the band 0.87 eV wide at half its height in the cold, and 0.93 eV at 300 K. The two states' parabolas cross 0.87 eV up, which is the classical barrier to capture without light. Any error in HSE06's gap passes into these energies.", "At a charge of 0 the electron is loosely trapped. In our tests such ones came out up to 1.1 eV deeper than in HSE06, so that charge's energy and levels aren't settled.", "These numbers aren't settled, and are only for information. The charges that came out stable are +1, 0 and −1. With the Fermi level at the valence-band top, the formation energy came out at 2.02 eV at a charge of 0. A localised carrier's energy is from an orbital of the distorted cell without it, and moves with its band edge from r²SCAN to HSE06. Counted from the valence-band top, the runs put the level (+1/0) at 4.49 eV and the level (0/−1) at 5.00 eV.", "H₂ is taken as no richer than at 1000 K and 1 bar, and all else is at 0 K. Steam and hydrogen's other gaseous compounds are counted only as solids at 0 K, so in a crystal that hydrogen reduces easily the true formation energy is higher. With the Fermi level less than 2.47 eV above the valence-band top its energy is below zero, so it would form until it had pushed the Fermi level back."]}, "run_times": {"this_property": ["Our DFT code, r²SCAN single point (36 atoms, 36 k-points): 34 s on 4 vCPUs (Intel Xeon 6975P-C).", "Our DFT code, HSE06 single point with band energies (36 atoms, 16 k-points, bands at 2 k-points): 92 s on 16 vCPUs (AMD EPYC).", "Our DFT code, r²SCAN single point with band energies (36 atoms, 36 k-points, bands at 4 k-points): 26 s on 4 vCPUs (AMD EPYC).", "Our DFT code, r²SCAN DFPT Γ-point phonons, permittivity and Born charges with their ground state (36 atoms, 36 k-points, further k-points of its own for the field's response): 3.3 min on 16 vCPUs (AMD EPYC).", "pydefect, finite-size charge corrections, 40 runs: 2 to 3 s each on 4 vCPUs (AMD EPYC), summing to 95 s.", "Its runs, timed or not, include those on the perfect crystal, and any on an element, but not those behind its hull of competing phases."]}}